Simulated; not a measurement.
{"formula": "Sr6YGa(BO3)6", "space_group": "R-3", "property": "refractive index and optical absorption", "method": {"name": "r²SCAN by independent particles, moved to HSE06's gap, without excitons, local fields, phonons or spin–orbit coupling", "program": "dft", "known_error": "In our tests on 54 crystals with direct gaps over 1.2 eV, it missed the refractive index measured below the gap by 3% on average, while Abbe numbers were about a quarter too high, and absorption near the edge was often only half the measured."}, "notes": ["The onsets share the error of HSE06's gap. In our tests on 19 crystals other than halides to which it gave over 6 eV, HSE06 missed the measured gap, mostly an edge of absorption, by 0.65 eV on average, and was usually too narrow.", "The remaining notes are on the crystal's structure and ground state.", "The gap in r²SCAN is typically 20 to 30% too narrow, by our tests."], "values": {"refractive_index_at_long_wavelengths": 1.72, "electronic_permittivity": 2.96, "refractive_index_at_589_nm": 1.74, "refractive_index_at_589_nm_by_polarisation": {"across c": 1.73, "along c": 1.74}, "birefringence_at_long_wavelengths": 0.008, "birefringence_at_589_nm": 0.009, "abbe_number": 65, "onset_of_direct_absorption_at_1_per_μm_eV": 7.18, "onset_above_band_gap_eV": 0.65, "onset_of_direct_absorption_at_10_per_μm_eV": 7.57, "direct_absorption_at_589_nm_per_μm": 0, "efficiency_of_an_ideal_solar_cell_0.5_μm_thick_by_direct_absorption_percent": 0.0}, "structure": {"cell": {"a": 12.19, "c": 9.134}, "sites": [["Sr", "18f", 0.0422, 0.4715, 0.305], ["Y", "3a", 0, 0, 0], ["Ga", "3b", 0, 0, 0.5], ["B", "18f", 0.057, 0.1919, 0.2419], ["O", "18f", 0.0069, 0.2628, 0.1914], ["O", "18f", 0.0324, 0.8714, 0.151], ["O", "18f", 0.0433, 0.1563, 0.3879]], "relaxed_in": "r²SCAN", "starting_structure": "a calculated one from the Materials Cloud three-dimensional crystals database, as copied in the data set Massive Atomic Diversity"}, "ground_state": {"method": "r²SCAN", "program": "dft", "energy_above_hull_meV_per_atom": 0, "magnetic_order": "none"}, "notes_on_the_results": {"notes": ["Every transition is moved up by 1.11 eV, which makes the least direct gap 6.60 eV, as in HSE06. The band gap in HSE06 is 6.53 eV, and without phonons nothing is absorbed between the two.", "The transition across r²SCAN's least direct gap, at Γ, is weak: its Kane energy 2|p|²/m is 0.02 eV, as a mean over polarisations (0.02 across c and 0.00 along c). That is summed over the 3 transitions within about 0.03 eV of the lowest. The first transition at that point whose mean Kane energy is 1 eV or more lies 0.65 eV higher.", "Direct absorption that is under 1 per μm, but can still matter in a thick piece, begins at the least direct gap of 6.60 eV.", "Some polarisation reaches 1 per μm at 6.85 eV, and at 7.32 eV all of them do, a spread of 0.47 eV. By axis, it is first reached at 7.32 eV across c and 6.85 eV along c.", "Up to 14 eV, the mean ε₂, smoothed, has peaks of 3.0 at 8.7 eV, 4.0 at 10.7 eV and 3.4 at 12.2 eV."]}, "run_times": {"this_property": ["HSE06 single point with band energies (32 atoms, 3×3×3 k-mesh, bands at 1 k-point): 60 s on 16 vCPUs (AMD EPYC).", "r²SCAN single point with independent-particle optics (32 atoms, 54 k-points, 123 empty bands): 12 min on 4 vCPUs (AMD EPYC).", "r²SCAN single point with independent-particle optics (32 atoms, 54 k-points, 1 k-point for the optics, 92 empty bands): 9 s on 16 vCPUs (AMD EPYC).", "Together these used 65 vCPU-minutes."]}}